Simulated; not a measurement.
{"formula": "CoInZrS3", "space_group": "Cmcm", "property": "orbital make-up of the electronic states", "method": {"name": "r²SCAN, with Löwdin's projections of the states", "program": "our DFT code", "known_error": "In our tests on 61 crystals, our DFT code and VASP agreed within 0.05 eV on a centre and 1 point on a share nine times in ten, but another choice of orbitals often changes a share by 10 to 60% of itself, and typically moves a centre by 0.1 eV, or by 0.3 for an early metal's d and 0.7 for a metal's p."}, "notes": ["Our DFT code projects the states on free atoms' orbitals, made orthogonal by Löwdin's method, and our own script averages over energy, so counts and shares are approximate.", "A shell's centre is the mean energy of the middle 80% of its filled states, over all its element's atoms, and its marks are the means around their 10% and 90% points. Its count includes its share of the bonds, so a formally empty shell has one too.", "Energies are from the valence-band top, and states are counted down to −12 eV, or −17 for In 5s, In 5p, Zr 4d and S 3p. A shell may have gaps between its marks, so its centre is a mean and needn't be a level. Weight in a distant band can pull a mark far out, and the centre too.", "The shares of the highest filled and the lowest empty state are means over any states that are degenerate with them. Those within 0.3 eV can differ, since a flatter band nearby can outweigh that state.", "The rest of the states lies in shells that aren't named, such as most elements' outer s, or in no orbital, as between the atoms. Most metals' empty p shells aren't projected on, so their neighbours' counts and shares take in part of that weight.", "These states are calculated without spin–orbit coupling, which would split In 5p.", "The remaining notes are on the crystal's structure and ground state.", "r²SCAN's large moments can open a gap in a chalcogenide or pnictide of Fe, Co or Ni that is really a metal, as FeSe is, though a real gap may also be over twice as wide.", "r²SCAN can choose the wrong magnetic order, or give one to a crystal that really has none.", "r²SCAN puts the magnetic metals Cr, Fe and Co too low in energy beside many of their compounds, so this crystal's energy above the hull may be too high."], "values": {"filled_shells": {"Co 3d": {"electrons_per_atom": 7.6, "centre_eV": -2.19, "lower_mark_eV": -4.5, "upper_mark_eV": -0.5}, "In 5s": {"electrons_per_atom": 1.8, "centre_eV": -3.56, "lower_mark_eV": -6.5, "upper_mark_eV": -1.3}, "In 5p": {"electrons_per_atom": 0.9, "centre_eV": null, "lower_mark_eV": null, "upper_mark_eV": -1.8}, "Zr 4d": {"electrons_per_atom": 2.8, "centre_eV": null, "lower_mark_eV": null, "upper_mark_eV": -1.1}, "S 3p": {"electrons_per_atom": 4.7, "centre_eV": -3.89, "lower_mark_eV": -5.8, "upper_mark_eV": -1.5}}, "shares_within_0.3_eV_of_the_valence_band_top_percent": {"Co 3d": 57, "S 3p": 29, "Zr 4d": 8, "In 5p": 2, "In 5s": 1, "the rest": 3}, "shares_within_0.3_eV_of_the_conduction_band_bottom_percent": {"Zr 4d": 54, "Co 3d": 18, "S 3p": 13, "In 5p": 7, "In 5s": 1, "the rest": 7}, "shares_of_the_highest_filled_state_percent": {"Co 3d": 50, "S 3p": 44, "Zr 4d": 3, "the rest": 3}, "shares_of_the_lowest_empty_state_percent": {"Zr 4d": 78, "S 3p": 7, "In 5p": 6, "Co 3d": 4, "the rest": 5}}, "structure": {"cell": {"a": 3.66, "b": 14.034, "c": 9.805}, "sites": [["Co", "4c", 0, 0.4535, 0.25], ["In", "4c", 0, 0.7319, 0.25], ["Zr", "4a", 0, 0, 0], ["S", "4c", 0, 0.0576, 0.25], ["S", "8f", 0, 0.3741, 0.0498]], "relaxed_in": "r²SCAN", "starting_structure": "a calculated one from the Open Quantum Materials Database"}, "ground_state": {"method": "r²SCAN", "program": "our DFT code", "energy_above_hull_meV_per_atom": 50, "magnetic_order": "antiferromagnetic"}, "notes_on_the_results": {"notes": ["Part of In 5p lies far down, among the s bands, which pull its lower mark down to −13.7 eV, and can pull its centre too, which comes out at −6.04 eV, so neither is given as a value.", "Part of Zr 4d lies far down, among the s bands, which pull its lower mark down to −10.5 eV, and can pull its centre too, which comes out at −3.97 eV, so neither is given as a value."]}, "run_times": {"this_property": ["Our DFT code, r²SCAN single point with density of states (24 atoms, 48 k-points, 384-point k-mesh for the density of states, spin-polarised): 88 s on 16 vCPUs (AMD EPYC)."]}}